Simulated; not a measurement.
{"formula": "TbMnB4", "space_group": "Pbam", "property": "relaxed structure and formation energy", "method": {"name": "r²SCAN", "program": "our DFT code", "known_error": "On magnetic metals in our tests, it missed measured formation enthalpies by 0.08 eV per atom and volumes by 2% on average. Its competing phases and elements may have used one too. Put on one zero, their energies agreed within 0.13 meV per atom in nine of ten, but about one magnetic run in fifty ended in another state."}, "notes": ["A learned potential took the relaxation's first steps, and DFT finished it. No distortion of lower symmetry was looked for, except any that an order of spins or orbitals brings, so the crystal may be unstable against one.", "The hull is built from a list of measured and predicted phases of these elements, in the same method. Most of those were relaxed by a learned potential and then loosely by DFT, which in a few left the potential's cell as it was.", "The states at the Fermi level are averaged over about 0.1 eV.", "A label such as B1 counts that element's sites, in the structure's order.", "Tb is calculated as trivalent, with its 4f electrons held in the core, so their moment and levels are left out. Its PAW file is pslibrary's, regenerated with an added f projector that was set by agreement with VASP.", "Holding 4f in the core leaves false steps in formation energy from one lanthanide to the next. The energy above the hull mostly cancels these steps. A frozen 4f shell overstates the lanthanides' contraction. In our r²SCAN tests against measured cells, insulators' volumes were typically 2% too large with Pr or Nd and 1 to 2% too small with Dy to Tm, against 0.5% too large with Y, La or Lu.", "r²SCAN can give a metal moments that are too large, or that the real one lacks, and can choose the wrong order."], "structure": {"cell": {"a": 5.952, "b": 11.537, "c": 3.418}, "sites": [["Tb", "4g", 0.1267, 0.1508, 0], ["Mn", "4g", 0.1326, 0.4139, 0], ["B", "4h", 0.0235, 0.6906, 0.5], ["B", "4h", 0.1121, 0.5465, 0.5], ["B", "4h", 0.1378, 0.9676, 0.5], ["B", "4h", 0.2163, 0.8151, 0.5]], "relaxed_in": "r²SCAN", "before_relaxation": {"source": "a calculated one from the Materials Project", "space_group": "Pbam", "cell": {"a": 5.956, "b": 11.531, "c": 3.406}, "sites": [["Tb", "4g", 0.1266, 0.1504, 0], ["Mn", "4g", 0.1314, 0.4138, 0], ["B", "4h", 0.0238, 0.6905, 0.5], ["B", "4h", 0.1124, 0.5463, 0.5], ["B", "4h", 0.1388, 0.9677, 0.5], ["B", "4h", 0.2176, 0.8153, 0.5]]}}, "values": {"formation_energy_eV_per_atom": -0.659, "energy_above_hull_meV_per_atom": 0, "band_gap_eV": 0.0, "states_at_fermi_level_per_eV_per_atom": 0.25, "unenhanced_sommerfeld_coefficient_mJ_per_K2_per_mol_of_atoms": 0.6, "density_g_per_cm3": 7.28, "volume_Å3_per_atom": 9.78, "magnetic_order_without_4f_moments": "antiferromagnetic", "kind_of_order_is_decided_in_this_method": true, "net_moment_without_4f_moments_μB_per_formula_unit": 0.0, "dimensions_of_bonding": 3, "is_polar": false, "nearest_neighbours_Å": {"B–B": 1.71, "Mn–B": 2.24, "Tb–B": 2.61}, "neighbours": {"Tb": "14 B at 2.61 to 2.73 Å, 4 Mn at 3.03 to 3.10 Å and 5 Tb (2 at 3.42, 2 at 3.75 and 1 at 3.79 Å)", "Mn": "10 B at 2.24 to 2.30 Å, 1 Mn at 2.54 Å and 4 Tb at 3.03 to 3.10 Å", "B1": "3 B (1 at 1.74, 1 at 1.83 and 1 at 1.84 Å), 2 Mn at 2.29 Å and 4 Tb (2 at 2.66 and 2 at 2.73 Å)", "B2": "3 B (1 at 1.71 and 2 at 1.74 Å), 4 Mn (2 at 2.29 and 2 at 2.30 Å) and 2 Tb at 2.61 Å", "B3": "3 B (1 at 1.74, 1 at 1.80 and 1 at 1.82 Å), 2 Mn at 2.27 Å and 4 Tb (2 at 2.70 and 2 at 2.72 Å)", "B4": "3 B (1 at 1.82, 1 at 1.83 and 1 at 1.84 Å), 2 Mn at 2.24 Å and 4 Tb (2 at 2.69 and 2 at 2.72 Å)"}, "lowest_mixture_of_other_formulas": [{"formula": "Tb2B5", "space_group": "P2_1/c", "share_of_atoms": 0.389, "formation_energy_eV_per_atom": -0.677, "structure_is_by_analogy": true}, {"formula": "MnB", "space_group": "Pnma", "share_of_atoms": 0.333, "formation_energy_eV_per_atom": -0.468, "structure_is_from": "the Materials Project"}, {"formula": "TbB4", "space_group": "P4/mbm", "share_of_atoms": 0.278, "formation_energy_eV_per_atom": -0.677, "structure_is_from": "the Materials Project"}], "energy_above_that_mixture_meV_per_atom": -52}, "notes_on_the_results": {"notes": ["The formation energy is relative to hcp Tb (taken without spin, though weak 5d moments would lower it by about 20 meV per atom), antiferromagnetic δ-Mn (lower in r²SCAN than its usual form) and α-rhombohedral B.", "Learned potentials relaxed some other structures of this formula and put them higher, and DFT didn't calculate them. The nearest is in space group I4/mmm, and is estimated to lie about 100 meV per atom higher.", "The relaxed crystal is itself among the listed phases, one from the Materials Project, and the Materials Project or the COD lists a sample in its space group."]}, "run_times": {"relaxation_and_ground_state": ["The learned potential PET-OMat, first guess at the structure, which DFT may not use (24 atoms): 12 s on 4 vCPUs (AMD EPYC).", "Our DFT code, r²SCAN single point (24 atoms, 48 k-points, spin-polarised): 20 s on 4 vCPUs (AMD EPYC).", "Our DFT code, r²SCAN single point, 22 runs: from 11 s (24 atoms, 210 k-points, light settings) to 46 s (48 atoms, 216 k-points, spin-polarised) on 16 vCPUs (AMD EPYC), summing to 9.3 min.", "Our DFT code, r²SCAN relaxation, 4 runs: from 18 s (24 atoms, 180 k-points, 6 steps) to 60 s (48 atoms, 96 k-points, spin-polarised, 5 steps) on 16 vCPUs (AMD EPYC), summing to 2.5 min.", "Our DFT code, r²SCAN single point, 3 runs (spin-polarised, light settings): from 26 s (24 atoms, 210 k-points) to 44 s (48 atoms, 96 k-points) on 16 vCPUs (AMD EPYC), summing to 1.8 min.", "Our DFT code, r²SCAN relaxation (24 atoms, 162 k-points, spin-polarised, 8 steps): 4.9 min on 16 vCPUs (AMD EPYC).", "Our DFT code, r²SCAN single point with band energies (48 atoms, 216 k-points, bands at 159 k-points, spin-polarised): 3.2 min on 16 vCPUs (AMD EPYC).", "Together these used 5.8 vCPU-hours."]}}